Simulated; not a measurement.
{"formula": "Sc2Al", "space_group": "I4/mmm", "property": "plasma frequency and Fermi velocity", "method": {"name": "r²SCAN", "program": "The DFT code and BoltzTraP2 26.3.1", "known_error": "In our tests on 28 metals, its plasma frequencies missed the measured ones by 13% in the median and were mostly too high, most of all in the magnets Fe and FeSn, at 1.7 and 2.6 times the measured."}, "notes": ["BoltzTraP2 interpolated the bands from 712 irreducible k-points. The sums over the Fermi surface are at 300 K, without spin–orbit coupling. The plasma frequency is Drude's, unscreened. All electrons are taken to have one mean free path λ, which isn't calculated. Correlations that make electrons heavier are left out."], "caution": "The crystal's structure or ground state is in some doubt; see the notes after the results.", "structure": {"cell": {"a": 3.144, "c": 12.9}, "sites": [["Sc", "4e", 0, 0, 0.3468], ["Al", "2a", 0, 0, 0]], "relaxed_in": "r²SCAN", "starting_structure": "a calculated one from the Alexandria database"}, "values": {"plasma_frequency_eV": 3.53, "rms_fermi_velocity_1e5_m_per_s": 3.28, "resistivity_times_mean_free_path_1e-16_ohm_m2": 14.1, "lowest_plasma_frequency_eV": 3.2, "highest_plasma_frequency_eV": 3.68, "resistivity_times_mean_free_path_along_best_axis_1e-16_ohm_m2": 13.2, "resistivity_times_mean_free_path_along_worst_axis_1e-16_ohm_m2": 16.3}, "ground_state": {"method": "r²SCAN", "program": "dft", "energy_above_hull_meV_per_atom": 64, "magnetic_order": "none"}, "notes_on_the_results": {"notes": ["The plasma frequency is 3.68 eV in the ab plane and 3.20 along c, with a root mean square of 3.53. On their own k-mesh, these sums have 0.94 states per eV and atom at the Fermi level.", "The resistivity times λ is 13.2 × 10⁻¹⁶ Ω m² in the ab plane and 16.3 along c, with a harmonic mean of 14.1.", "The remaining notes are on the crystal's structure and ground state.", "Started from a learned potential's guess instead, DFT relaxes the crystal into another form, with space group I4/mmm and 21.29 Å³ per atom, which is 10 meV per atom lower.", "The crystal lies 64 meV per atom above another structure of this formula, one from the Materials Project in space group P6_3/mmc."]}, "run_times": {"this_property": ["r²SCAN single point with band energies, 5 runs (3 atoms, 675 k-points): from 3 s (bands at 108 k-points) to 11 s (bands at 320 k-points) on 4 vCPUs, summing to 37 s.", "BoltzTraP2, band interpolation and Boltzmann transport, 3 runs (3 atoms, 3 bands): from 4 s (108 irreducible k-points) to 6 s (712 irreducible k-points) on 4 vCPUs (AMD EPYC), summing to 14 s.", "Together these used 3.4 vCPU-minutes."]}}